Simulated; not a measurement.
{"formula": "C20H28Cu3N4O16", "space_group": "P-1", "property": "surface energy and band edges", "of": {"face": "(0 0 1)", "terminations": ["H (out of HO), with H (out of CH) at 0.12 Å, H at 0.38 Å, 2 C at 0.58 Å, H at 0.82 Å, CH at 1.13 Å, CuN2 (out of CuN2O) at 1.29 Å and O at 1.40 Å beneath it as cut", "O (out of CuN2O), with C (out of CH) at 1.11 Å, O (out of HO) at 1.28 Å and H at 1.38 Å beneath it as cut"]}, "method": {"name": "r²SCAN+rVV10 on a slab", "program": "dft"}, "notes": ["The cut isn't flat, but goes round some atoms.", "The cut breaks 3.1 Cu–O (2.01 to 2.33 Å) bonds per nm², besides 3.1 H···O (1.91 to 2.07 Å) hydrogen bonds, for the two new faces together.", "The slab's two sides differ, so its energy and stress are their means, and any pair of numbers is in the order of the terminations.", "The slab is bare and stoichiometric. A learned potential (PET-OMat) chose its cut.", "The remaining notes are on the crystal's structure and ground state.", "r²SCAN binds monovalent Cu in oxides too weakly against divalent Cu and the metal, by about 0.1 eV for each Cu atom in our test against measurement. So it makes Cu₂O unstable against CuO and Cu, though the real one is stable.", "Without a U, the gap in r²SCAN+rVV10 of a compound with moments on an open d shell can be several times too narrow.", "r²SCAN+rVV10 can choose the wrong magnetic order, or give one to a crystal that really has none."], "caution": "Some of these results are doubtful; see the notes after them.", "values": {"mean_surface_energy_J_per_m2": null, "ionisation_energy_eV": null, "electron_affinity_eV": null}, "structure": {"cell": {"a": 7.559, "b": 8.784, "c": 10.204, "alpha": 98.8, "beta": 90.23, "gamma": 100.88}, "sites": [["N", "2i", 0.0003, 0.5928, 0.314], ["N", "2i", 0.3706, 0.7645, 0.3137], ["H", "2i", 0.0278, 0.1874, 0.7319], ["H", "2i", 0.0627, 0.452, 0.7764], ["H", "2i", 0.0695, 0.4757, 0.6237], ["H", "2i", 0.1003, 0.9536, 0.5026], ["H", "2i", 0.1501, 0.2441, 0.5939], ["H", "2i", 0.1536, 0.7737, 0.5251], ["H", "2i", 0.265, 0.0373, 0.8136], ["H", "2i", 0.2802, 0.5375, 0.9549], ["H", "2i", 0.2848, 0.7941, 0.966], ["H", "2i", 0.3192, 0.1339, 0.4172], ["H", "2i", 0.3752, 0.9336, 0.0724], ["H", "2i", 0.3685, 0.5785, 0.8216], ["H", "2i", 0.3947, 0.8103, 0.7041], ["H", "2i", 0.4276, 0.3074, 0.8021], ["Cu", "1a", 0, 0, 0], ["Cu", "2i", 0.2484, 0.5449, 0.3152], ["C", "2i", 0.0225, 0.2438, 0.6443], ["C", "2i", 0.1034, 0.2328, 0.2053], ["C", "2i", 0.1328, 0.8456, 0.45], ["C", "2i", 0.1667, 0.3012, 0.0783], ["C", "2i", 0.3011, 0.8849, 0.3764], ["C", "2i", 0.3873, 0.0554, 0.7598], ["C", "2i", 0.3817, 0.0396, 0.3693], ["C", "2i", 0.444, 0.524, 0.5612], ["C", "2i", 0.4607, 0.9299, 0.6989], ["C", "2i", 0.4771, 0.2062, 0.753], ["O", "2i", 0.0295, 0.0899, 0.1887], ["O", "2i", 0.1312, 0.2071, 0.9708], ["O", "2i", 0.1292, 0.3199, 0.3155], ["O", "2i", 0.2465, 0.4405, 0.0908], ["O", "2i", 0.2764, 0.6015, 0.8842], ["O", "2i", 0.2764, 0.9007, 0.0081], ["O", "2i", 0.2971, 0.5613, 0.5405], ["O", "2i", 0.4883, 0.4777, 0.3253]], "relaxed_in": "r²SCAN+rVV10", "starting_structure": "a measured one from the Crystallography Open Database", "slab": {"atoms": 213, "thickness_A": 30.2, "surface_cell": {"a": 7.56, "b": 8.78, "gamma": 100.9}}}, "ground_state": {"method": "r²SCAN+rVV10", "program": "dft", "energy_above_hull_meV_per_atom": 167, "magnetic_order": "ferrimagnetic", "kind_of_order_is_decided_in_this_method": false}, "notes_on_the_results": {"notes": ["Those differ slightly, which adds to the error of any difference between the runs, and can by itself fail a check.", "As cut, the slab has an electric field inside, from a polar cut or from charge that passes between its sides, and it wasn't relaxed. Another termination of this face needn't have one. Such a field tilts a slab's levels, and makes its energy depend on its thickness. So its figures are unreliable, and none is given as a value.", "The remaining notes are on the crystal's structure and ground state.", "The magnetic order is undecided, since the lowest states are too close to rank with confidence."], "on_the_method": {"known_error": "None applies, since it gives no value."}}, "run_times": {"this_property": ["The learned potential PET-OMat, first guess at the structure, which DFT may not use (71 atoms): 36 s on 4 vCPUs (AMD EPYC).", "The learned potential PET-OMat, screening and relaxations of candidate slabs, 8 runs: from 8 s (at most 96 atoms) to 26 min (at most 200 atoms, 9 faces) on 16 vCPUs (AMD EPYC), summing to 55 min.", "r²SCAN+rVV10 relaxation in a fixed cell, 3 runs (spin-polarised, cell with vacuum): from 5.8 min (142 atoms, 4 k-points, 16 steps) to 44 min (213 atoms, 9 k-points, 23 steps) on 16 vCPUs (Intel Xeon), summing to 56 min.", "r²SCAN+rVV10 single point, 14 runs (spin-polarised): from 18 s (71 atoms, 16 k-points) to 12 min (213 atoms, 16 k-points, cell with vacuum) on 16 vCPUs, summing to 39 min.", "r²SCAN+rVV10 single point, 2 runs (213 atoms, 42 k-points, spin-polarised, cell with vacuum): 7.7 to 27 min each on 32 vCPUs.", "r²SCAN+rVV10 relaxation in a fixed cell (142 atoms, 6 k-points, spin-polarised, cell with vacuum, 40 steps): 2.2 h on 16 vCPUs (Intel Xeon).", "r²SCAN+rVV10 single point with band energies, 2 runs (spin-polarised): 20 s (71 atoms, 12 k-points, bands at 1 k-point) and 8.3 min (213 atoms, 16 k-points, bands at 20 k-points, cell with vacuum) on 16 vCPUs.", "HSE06 single point with band energies (71 atoms, 12 k-points, bands at 5 k-points, spin-polarised): 1.7 min on 32 vCPUs (Intel Xeon).", "Together these used 98 vCPU-hours.", "These runs were for 6 cuts of its faces together."]}}